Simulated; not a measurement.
{"formula": "Si2BAs", "space_group": "I-42d", "property": "piezoelectric response", "method": {"name": "r²SCAN, from the Berry phases and stresses of strained cells, the Born charges and the vibrations at Γ, at 0 K", "program": "dft", "known_error": "In our tests of r²SCAN on three crystals like wurtzite, d₃₃ was 2 to 20% from the measured one, and a soft crystal's coefficients, or those whose electrons' and atoms' parts largely cancel, can be much further off."}, "notes": ["The coefficients are the independent ones of one domain, in Voigt's notation, with x along a and y in the plane of a and b. e is for a held strain, and d for a free crystal."], "caution": "Some of these results are doubtful; see the notes after them.", "structure": {"cell": {"a": 5.085, "c": 10.043}, "sites": [["Si", "8d", 0.188, 0.25, 0.125], ["B", "4a", 0, 0, 0], ["As", "4b", 0, 0, 0.5]], "relaxed_in": "r²SCAN", "starting_structure": "a calculated one from the Alexandria database"}, "values": {"largest_longitudinal_e_C_per_m2": null, "largest_longitudinal_d_pC_per_N": null, "largest_shear_d_pC_per_N": null, "size_of_hydrostatic_d_pC_per_N": null, "largest_longitudinal_g_mV_m_per_N": null, "largest_thickness_coupling_k2_percent": null, "largest_shear_thickness_coupling_k2_percent": null, "largest_clamped_film_e31f_C_per_m2": null, "largest_harvesting_figure_GPa": null, "e_C_per_m2": null, "d_pC_per_N": null}, "ground_state": {"method": "r²SCAN", "program": "dft", "energy_above_hull_meV_per_atom": 20, "magnetic_order": "none"}, "notes_on_the_results": {"notes": ["The numbers that follow are only as calculated, and are too unsure to count as results. In r²SCAN the least direct gap is only 0.27 eV, which is too small for us to rely on the response to a field.", "Piezoelectric stress coefficients, with x along a and y in the plane of a and b: e₁₄ = 0.26 and e₃₆ = 0.26 C/m². Strain coefficients, for a free crystal, as calculated but too unsure to count: d₁₄ = 2.3 and d₃₆ = 2.3 pC/N.", "Elastic constants, with the atoms free and no field: C₁₁ = 213, C₁₂ = 63.8, C₁₃ = 65.3, C₃₃ = 208, C₄₄ = 114 and C₆₆ = 113 GPa.", "The longitudinal e is largest in size along (x, y, z) = (0.58, 0.58, 0.58), at +0.30 C/m². Of that, +0.75 comes from the electrons with the atoms held, and −0.45 from the atoms' shifts.", "A plate's most nearly longitudinal thickness vibration has a coupling k² of up to 0.3%, with the plate's normal along (x, y, z) = (0.57, 0.57, 0.59). Along it, the static permittivity with the cell held is 12.5, and the stiffness against stretching is 266 GPa. A shear thickness vibration's k² is up to 0.6%, with the normal along (x, y, z) = (0.70, 0.00, 0.72). Its motion is along (x, y, z) = (0.00, 1.00, 0.00), with an e of 0.26 C/m² in size and a stiffness at zero field of 114 GPa. The static permittivity along that normal is 12.2.", "In a film that its substrate holds in the plane, the transverse coefficient e₃₁,f, which is the charge on its faces for a stretch in the plane, is up to 0.26 C/m² in size, with the film's normal along c. With that normal, e₃₁,f is −0.26 C/m² for a stretch along (x, y, z) = (0.71, −0.71, 0.00), against +0.26 for one across that. Of the −0.26, −0.61 comes from the electrons with the atoms held, and +0.35 from the atoms' shifts, to which the vibration at 754 cm⁻¹ (76% B and 24% Si, by kinetic energy) gives +0.27. The harvesting figure e₃₁,f²/ε is up to 0.7 GPa, with the normal along c, where the film's relative permittivity is 11.5.", "In size, the largest longitudinal d is 1.3 pC/N, along (x, y, z) = (0.58, 0.58, 0.58). The largest voltage coefficient g of a plate with electrodes on its faces, which is d over the free crystal's permittivity, both along its normal, is 11.9 mV m/N, along (x, y, z) = (0.57, 0.57, 0.59). The largest shear coefficient of any cut is 2.3 pC/N in size, with the field along c, and the shear in the plane normal to the field. The crystal isn't polar, so an equal pressure on all sides gives no polarisation.", "The electrons' and the atoms' parts largely cancel, so e and the figures that follow from it are rough.", "The remaining notes are on the crystal's structure and ground state.", "In r²SCAN, a gap as narrow as this crystal's is often half the real one, or less."]}, "run_times": {"this_property": ["r²SCAN DFPT Γ-point phonons, permittivity and Born charges with their ground state (8 atoms, 288 k-points, further k-points of its own for the field's response): 55 s on 16 vCPUs (AMD EPYC).", "r²SCAN single point with Berry-phase polarisation, 3 runs (8 atoms, 9×9×9 k-mesh): 31 to 41 s each on 4 vCPUs (AMD EPYC), summing to 1.9 min.", "r²SCAN single point with Berry-phase polarisation, 2 runs (8 atoms, 9×9×9 k-mesh): 15 to 19 s each on 16 vCPUs (AMD EPYC).", "Together these used 31 vCPU-minutes."]}}